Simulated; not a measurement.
{"formula": "Cu2ZnSiSe3S", "space_group": "Cm", "property": "spin–orbit splittings at the band edges", "method": {"name": "r²SCAN with spin–orbit coupling", "program": "dft", "known_error": "In our tests on 11 semiconductors with no atom heavier than tellurium, r²SCAN's split-off energies were typically 5% under the measured ones (in Carrier and Wei, arXiv:cond-mat/0403409), while its gaps are usually too narrow, and its spin splittings have had only one test against measurement (Sakano et al., arXiv:1205.3005)."}, "notes": ["The bands, and so the gap, were made self-consistent with spin–orbit coupling, with no atom moved.", "Coordinates of k are in the reciprocal axes of the conventional cell.", "The remaining notes are on the crystal's structure and ground state.", "r²SCAN puts Cu's and Ag's filled d levels too high, so such a compound's gap is typically 0.6 to 1.1 eV too narrow, and can close."], "caution": "Some of these results are doubtful; see the notes after them.", "structure": {"cell": {"a": 7.673, "b": 7.729, "c": 6.656, "beta": 124.81}, "sites": [["Cu", "4b", 0, 0.2348, 0], ["Zn", "2a", 0.4852, 0, 0.4802], ["Si", "2a", 0.9982, 0, 0.4817], ["Se", "2a", 0.6319, 0, 0.2302], ["Se", "4b", 0.1196, 0.2372, 0.736], ["S", "2a", 0.1077, 0, 0.2445]], "relaxed_in": "r²SCAN", "starting_structure": "a calculated one from the Open Quantum Materials Database"}, "values": {"r²SCAN_gap_without_the_coupling_eV": 1.01, "r²SCAN_gap_with_the_coupling_eV": 0.99, "valence_top_at": "near k = (0, 0.01, 0)", "conduction_bottom_at": "near k = (0, 0.01, 0)", "valence_spin_splitting_meV": 1, "valence_spin_splitting_coefficient_α_eV_Å": 0.08, "conduction_spin_splitting_meV": 2, "conduction_spin_splitting_coefficient_α_eV_Å": 0.19}, "ground_state": {"method": "r²SCAN", "program": "dft", "energy_above_hull_meV_per_atom": 10, "magnetic_order": "none"}, "notes_on_the_results": {"notes": ["r²SCAN's gap with the coupling, 0.99 eV, is well under HSE06's with spin–orbit coupling, 1.76, which can make the spin splittings many times too large.", "Without the coupling, neither edge is a threefold level that lies clear of the other bands, so no split-off energy is given.", "Spins at the valence edge: the band's two branches lie within 1 meV of each other. Near Γ they part by 2αk, with a linear coefficient α of 0.08 eV Å roughly across [0 0 1] and next to nothing along it. The spins mix Rashba's pattern with Dresselhaus's. Their component along any one axis makes up at most 87% of their squared length, with each direction of k weighted by its splitting squared. But the spin–orbit field that splits the branches keeps less to one axis than the spins do, since they follow it more fully along some axes than along others. The field's share, which is the largest α² over the sum of α² along α's three principal axes, is 71%, and counts as the overall share.", "Spins at the conduction edge: the band's two branches lie 1.6 meV apart. The edge lies 0.004 Å⁻¹ from Γ, where time reversal makes them meet, and under 1 meV lower than the band there. Near Γ they part by 2αk, with a linear coefficient α of 0.19 eV Å along [0 1 0] and next to nothing across it. The spins keep mostly to one axis, roughly along [3 0 1]. Their component along it makes up 97% of their squared length, with each direction of k weighted by its splitting squared."]}, "run_times": {"this_property": ["r²SCAN+SOC single point with band energies (8 atoms, 60 k-points, with a search for the band edges): 2.5 min on 16 vCPUs (Intel Xeon)."]}}